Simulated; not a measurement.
{"formula": "CeNi4Si", "space_group": "Cmmm", "property": "surface energy and work function", "of": {"face": "(0 0 1)", "terminations": ["Ni2Si, with CeNi2 at 2.00 Å beneath it as cut", "CeNi2, with Ni2Si at 2.00 Å beneath it as cut"]}, "method": {"name": "r²SCAN on a slab", "program": "dft", "known_error": "In our r²SCAN tests, work functions were 0.2 eV too low on average and up to 0.7 (37 faces of 16 crystals), and five elements' mean surface energies within 21% of measurement; compounds' are untested."}, "notes": ["The slab has no spin, so any moment that Ce or Ni would take up at the face is left out.", "The surface stress is rough: in our test on one face of a metal, it went from 0.8 to 1.9 N/m with the mesh and the thickness.", "The cut breaks 19.7 Ce–Ni (3.11 Å), 19.7 Ni–Ni (2.46 Å), 9.8 Ce–Si (3.21 Å) and 9.8 Ni–Si (2.39 Å) bonds per nm², for the two new faces together.", "The slab's two sides differ, so its energy and stress are their means, and any pair of numbers is in the order of the terminations.", "The slab is bare and stoichiometric. A learned potential (PET-OMat) chose its cut and starting positions, from which r²SCAN relaxed it, with its middle held. A reconstruction may have been missed, and no other thickness was tried.", "The remaining notes are on the crystal's structure and ground state.", "r²SCAN leaves the 4f electron of trivalent Ce at the Fermi level, which can make an insulator a metal. A partly filled 4f shell has several states in r²SCAN, and a calculation can end in one that is up to 0.1 eV per atom above the lowest."], "structure": {"cell": {"a": 5.031, "b": 8.079, "c": 3.991}, "sites": [["Ce", "2a", 0, 0, 0], ["Ni", "4f", 0.25, 0.25, 0.5], ["Ni", "4i", 0, 0.3383, 0], ["Si", "2c", 0.5, 0, 0.5]], "relaxed_in": "r²SCAN", "starting_structure": "a calculated one from the Materials Project", "slab": {"atoms": 24, "thickness_A": 16.0, "surface_cell": {"a": 4.76, "b": 4.76, "gamma": 116.2}}}, "values": {"mean_surface_energy_J_per_m2": 2.01, "work_function_eV": [4.93, 3.78], "mean_tensile_surface_stress_averaged_over_directions_N_per_m": 2.6, "outer_atoms_move_out_from_slab_middle_A": [{"Ni": -0.09, "Si": -0.02}, {"Ce": 0.07, "Ni": -0.04}]}, "ground_state": {"method": "r²SCAN", "program": "dft", "energy_above_hull_meV_per_atom": 0, "magnetic_order": "none"}, "run_times": {"this_property": ["The learned potential PET-OMat, first guess at the structure, which DFT may not use (6 atoms): 12 s on 4 vCPUs (AMD EPYC).", "The learned potential PET-OMat, screening and relaxations of candidate slabs, 3 runs (at most 112 atoms): from 42 s (1 face) to 3.9 min (12 faces) on 16 vCPUs (AMD EPYC), summing to 5.4 min.", "r²SCAN relaxation in a fixed cell, 3 runs (24 atoms, cell with vacuum): from 31 s (80 k-points, 5 steps) to 97 s (80 k-points, 4 steps) on 16 vCPUs, summing to 3.3 min.", "r²SCAN single point, 5 runs: from 32 s (6 atoms, 2,618 k-points) to 1.8 min (24 atoms, 168 k-points, cell with vacuum) on 16 vCPUs (Intel Xeon), summing to 5.0 min.", "r²SCAN single point (6 atoms, 2,448 k-points): 40 s on 4 vCPUs (Intel Xeon).", "Together these used 3.7 vCPU-hours.", "These runs were for 3 cuts of its faces together."]}}